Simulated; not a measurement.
{"formula": "CoRhSb2", "space_group": "Pmma", "property": "Mössbauer parameters", "of": {"nucleus": "121Sb"}, "method": {"name": "r²SCAN", "program": "dft", "known_error": "In our tests its isomer shifts missed 16 measured ones by 0.5 mm/s on average, and its quadrupole couplings missed 83 measured ones of various elements, three of them Sb's, by 10% in the median."}, "notes": ["The parameters are for atoms at rest. Velocities are for the γ ray of 37.13 keV. The coupling is eQVzz, for the ground level's tabulated quadrupole moment Q of −543 mb (Stone, IAEA, INDC(NDS)-0833, 2021). A site's number counts its element's sites in the structure's order.", "The hyperfine field rests on the calculated magnetic order, leaves out its orbital and dipolar parts, and isn't given as a value. At Sb in Pd₂MnSb it was 15% too large (Phys. Rev. C 13, OSTI 7362589).", "The isomer shift is against InSb, from the density at the nucleus by a straight line that is fitted to the measured shifts of 16 sites. In our tests that line put InSb itself at +0.47 mm/s, and not at zero. How well it ranks similar crystals hasn't been tested.", "Spin–orbit coupling is left out, which can move the gradients at and beside Sb. In our tests it moved some heavy elements' by next to nothing, and Bi's in Bi₂Se₃ by over half.", "The gradients are those of the magnetic state, whose order, uneven filling of the orbitals or slight distortion can give a site a gradient or an asymmetry that the structure's symmetry forbids.", "Where the asymmetry is near 1, the signs and Vzz's axis say little.", "The remaining notes are on the crystal's structure and ground state.", "r²SCAN puts the magnetic metals Cr, Fe and Co too low in energy beside many of their compounds, so one that has been made can seem unstable, most of all where that element is among its competing phases.", "r²SCAN can give a metal moments that are too large, or that the real one lacks, and can choose the wrong order."], "values": {"sites": {"Sb1": {"isomer_shift_mm_per_s": 1.05, "quadrupole_coupling_mm_per_s": -3.78, "Vzz_1e21_V_per_m2": 8.62, "asymmetry": 0.93, "Vzz_axis": "along a", "contact_hyperfine_field_T": null}, "Sb2": {"isomer_shift_mm_per_s": 1.01, "quadrupole_coupling_mm_per_s": -4.75, "Vzz_1e21_V_per_m2": 10.8, "asymmetry": 0.69, "Vzz_axis": "along a", "contact_hyperfine_field_T": null}}, "mean_isomer_shift_mm_per_s": 1.03}, "structure": {"cell": {"a": 5.419, "b": 3.924, "c": 6.809}, "sites": [["Co", "2a", 0, 0, 0], ["Rh", "2d", 0, 0.5, 0.5], ["Sb", "2e", 0.25, 0, 0.3227], ["Sb", "2f", 0.25, 0.5, 0.8426]], "relaxed_in": "r²SCAN", "starting_structure": "a calculated one from the Open Quantum Materials Database"}, "ground_state": {"method": "r²SCAN", "program": "dft", "energy_above_hull_meV_per_atom": 126, "magnetic_order": "antiferromagnetic"}, "notes_on_the_results": {"notes": ["At Sb1 the calculation gives a contact hyperfine field of zero.", "At Sb2 the calculation gives a contact hyperfine field of zero.", "By Löwdin's projections, Sb1's valence shell holds 1.62 s and 3.30 p electrons, of which the p orbital along the axis of Vzz holds 1.06 electrons, and the two across it 1.12 each on average; Sb2's valence shell holds 1.65 s and 3.40 p electrons, of which the p orbital along the axis of Vzz holds 1.08 electrons, and the two across it 1.16 each on average. These counts move charge from anions to cations, so they compare only between sites with like neighbours, and to about 0.03 electron. In our tests an imbalance of under 0.2 electron followed the gradient poorly. In a few test crystals an s electron was worth about −19 mm/s of shift, and a p electron +1.", "The remaining notes are on the crystal's structure and ground state.", "The crystal's relaxation began in space group Pmc2_1 with 8 atoms in the primitive cell, and ended within 0.03 Å of the higher symmetry of space group Pmma."]}, "run_times": {"this_property": ["r²SCAN single point with electric field gradients, 2 runs (16 atoms, spin-polarised): 82 s (320 k-points) and 1.7 min (648 k-points) on 16 vCPUs.", "r²SCAN single point (16 atoms, 320 k-points, spin-polarised): 2.0 min on 16 vCPUs (Intel Xeon).", "Together these used 81 vCPU-minutes."]}}